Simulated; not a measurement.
{"formula": "MgHgTe2", "space_group": "P-4m2", "property": "lattice thermal conductivity", "of": {"temperature_K": 600}, "method": {"name": "the phonons' Boltzmann equation with three-phonon, four-phonon and isotope scattering, and wave-like tunnelling between branches, on forces from r²SCAN+rVV10", "program": "The DFT code, phono3py 4.13 and FourPhonon 1.3, with our own scripts for the force constants", "known_error": "In our tests near 300 K, some in PBEsol, crystals that were too anharmonic for this method or had imaginary modes came out at 0.3 to 4 times the measured value."}, "notes": ["Mg and Hg are ordered here on sites with like surroundings, over which a real sample may mix them at random. The conductivity is the ordered model's. Scattering by disorder is left out, so the disordered alloy's may be several times lower, above all where it mixes unlike masses.", "Wavevectors q are in the reciprocal axes of the conventional cell.", "The values leave out spin–orbit coupling.", "The remaining notes are on the crystal's structure and ground state.", "Without spin–orbit coupling, a narrow gap in r²SCAN+rVV10 of a compound of Sb, Te, Hg or Tl can be too wide as well as too narrow.", "With spin–orbit coupling a gap in r²SCAN+rVV10 is usually too narrow, so it needn't be nearer the real one than the gap without."], "caution": "Some of these results are doubtful; see the notes after them.", "structure": {"cell": {"a": 4.606, "c": 6.416}, "sites": [["Mg", "1a", 0, 0, 0], ["Hg", "1c", 0.5, 0.5, 0.5], ["Te", "2g", 0, 0.5, 0.2432]], "relaxed_in": "r²SCAN+rVV10", "starting_structure": "a calculated one from the Open Quantum Materials Database"}, "values": {"conductivity_W_per_m_K": null}, "ground_state": {"method": "r²SCAN+rVV10", "program": "dft", "energy_above_hull_meV_per_atom": 15, "magnetic_order": "none"}, "notes_on_the_results": {"notes": ["The conductivity isn't settled, since in displacements as large as thermal motion's at 600 K the cubic forces are 36.1% of the harmonic ones, and we trust force constants of the lattice at rest only up to 30%. The fitted force constants give no imaginary phonon.", "Its phonons' widths are on average 12.1% of their frequencies, where we trust this perturbation theory only up to 8%. Without four-phonon scattering, whose calculated rates are unsure once they are so high, the mean width would be 6.3%. The solution itself came to 0.52 W/(m K), as a mean over directions. That and the figures below may be far off, and count as no values. In our tests, crystals that were too anharmonic mostly came out at 0.4 to 0.9 times their measured conductivities, but CuI at 4 times. The force constants were fitted to the forces in 128 randomly displaced supercells, with Born charges found by perturbation theory with r²SCAN.", "By direction, the solution came to 0.57 W/(m K) in the plane of a and b, and 0.42 along c.", "The heat capacity is 1.20 MJ/(m³ K). In displacements as large as classical thermal motion's, the cubic forces are 36% of the harmonic ones. The strongest bonds set that figure, which says little of a loosely held atom. Over all the modes, most of which carry little heat, the phonons' widths are on average 12.1% of their frequencies, and would be 6.3% without four-phonon scattering. Four-phonon collisions make 50% of the scattering of those that carry the heat.", "Half of the heat is carried by phonons below 27 cm⁻¹, and nine tenths below 74, in a spectrum that reaches 277 and whose widest gap runs from 140 to 232. Half is carried by free paths of over 4.1 nm, in modes that hold 2.1% of the heat capacity. Half is carried by phonons that are faster than 1.5 km/s, and half by those that live longer than 2.6 ps. These medians follow whichever modes still carry the heat, so more scattering can raise them.", "By frequency, in steps of 10 cm⁻¹ from zero, the shares of the heat are 20, 20, 12, 8, 12, 11, 6, 4, 3 and 2%, with 3% above 100. By branch, counted from the lowest at each wavevector, the first 6 carry 19, 25, 14, 19, 20 and 1%, and the other 6 together 2%.", "These are the 8 modes with the largest shares of the heat on this mesh of 3,757 wavevectors, each with its number of equivalent wavevectors, its frequency, speed and lifetime, and their joint share: branch 2 at q = (1/17, 0, 0), ×4, 8 cm⁻¹, 1.8 km/s, 80 ps, 3.8%; branch 1 at q = (1/17, 0, 1/13), ×8, 7 cm⁻¹, 1.2 km/s, 89 ps, 3.2%; branch 2 at q = (1/17, 0, 1/13), ×8, 8 cm⁻¹, 1.3 km/s, 72 ps, 3.1%; branch 3 at q = (0, 0, 1/13), ×2, 12 cm⁻¹, 2.9 km/s, 47 ps, 2.6%; branch 1 at q = (1/17, 0, 0), ×4, 5 cm⁻¹, 1.1 km/s, 150 ps, 2.6%; branch 3 at q = (1/17, 0, 0), ×4, 14 cm⁻¹, 3.0 km/s, 19 ps, 2.5%; branch 2 at q = (0, 0, 1/13), ×2, 7 cm⁻¹, 1.6 km/s, 120 ps, 2.0%; branch 1 at q = (0, 0, 1/13), ×2, 7 cm⁻¹, 1.6 km/s, 120 ps, 2.0%. The modes nearest Γ also stand for the longer waves that the mesh misses, so their shares, and those of the lowest frequencies, depend on the mesh. The four-phonon rates are sampled at random, so the lifetime and share of a mode that is scattered mostly that way can be far off.", "It would be 105% higher without four-phonon scattering, the same with one isotope of each element, and 1% lower by relaxation times, which treat every collision as resisting the flow. The rise without four-phonon scattering is more than those collisions' share suggests, partly since it rests on modes with little other scattering, which are sampled coarsely. Tunnelling between modes gives 19% of it, or 0.10 W/(m K), which is left out of the shares of the heat above. Our own correction for the longest sound waves, which phono3py's mesh samples poorly, gives 9% of the conductivity. In grains of 100 nm, whose walls scatter every phonon, it is 0.44 W/(m K), or 85% as much. That includes 0.10 W/(m K) of tunnelling, which was calculated again with the walls' scattering added to the modes' widths. Of the heat in those grains, tunnelling aside, half is carried below 39 cm⁻¹ and nine tenths below 79, and the lowest three branches carry 49%. With tunnelling, the conductivity within such a grain is 0.50 W/(m K) along a, 0.50 along b and 0.31 along c. Tunnelling isn't calculated again for the mean values without four-phonon scattering and with one isotope of each element, but is held at 0.10 W/(m K).", "By the fitted force constants, the lowest optical mode at Γ is 28 cm⁻¹, moving the atoms mostly perpendicular to c, with 56% of its kinetic energy on Te, 33% on Hg and 12% on Mg; and the lowest mode of the waves that double the cell, at M, is 11 cm⁻¹, with 78% of its kinetic energy on Hg and 22% on Te. Under 40 cm⁻¹ the fit can be off by tens of cm⁻¹, and can hide a weak instability. A mode can be low because its atoms are heavy, so these shares needn't show which atom is held most loosely.", "At 600 K its phonons are strongly damped. Heat then also shifts their frequencies, which is left out, and can change the value by a third or more.", "A separate calculation of its harmonic spectrum, by frozen waves, found no imaginary mode at its own wavevectors."]}, "run_times": {"this_property": ["Drawing of randomly displaced supercells: 1 s on 4 vCPUs (AMD EPYC).", "r²SCAN+rVV10 single point, 66 runs: from 8 s (24 atoms, 12 k-points) to 20 s (32 atoms, 18 k-points) on 16 vCPUs (AMD EPYC), summing to 13 min.", "r²SCAN+rVV10 single point, 66 runs: from 12 s (16 atoms, 2×2×2 k-mesh) to 25 s (20 atoms, 12 k-points) on 4 vCPUs (AMD EPYC), summing to 21 min.", "r²SCAN DFPT permittivity and Born charges with their ground state (4 atoms, 150 k-points, 700-point k-mesh for the density and further k-points of its own for the field's response): 96 s on 4 vCPUs (AMD EPYC).", "phono3py and FourPhonon, phonon Boltzmann transport with three-phonon scattering and randomly sampled four-phonon processes, after a fit of force constants to given forces (4 atoms, 3,757 three-phonon q-points): 2.3 min on 16 vCPUs (AMD EPYC).", "Together these used 5.5 vCPU-hours."]}}